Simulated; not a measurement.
{"fragment": "O", "formula": "O", "covered_by": "O*, 23 in the cell, or 17.0 a nm²", "face": "Mo₃Si(110)", "about": "Part of a network of reactions for the thermal atomic layer deposition of Mo3Si on itself. The slab was cut from the crystal at rev-vdW-DF2's lattice (a = 4.891 Å), and is 6.7 Å thick, with its lowest 44% of atoms held and Si outermost. In rev-vdW-DF2 it had the lowest surface energy of 15 endings of 5 low-index faces that aren't polar, each in its smallest cell, at chemical potentials midway between those of the film's equilibria with its two neighbouring solids. In rev-vdW-DF2's tests of this slab with Cl, CO and an adatom, a finer k-mesh than the energies' moved an energy of adsorption by up to 0.008 eV (0.5%), a wider cell (where the site was the same) by 0.005 eV (0.3%), and more held layers by 0.05 eV (3.1%), where the percentages are of those energies' mean size.", "method": "Plane-wave PAW DFT in our DFT code. rev-vdW-DF2 made the structures and vibrations, from starts that learned potentials proposed, and r²SCAN+rVV10, optB88-vdW and RPBE are single points on those structures. optB88-vdW is close kin to rev-vdW-DF2, so their agreement shows little. RPBE has no dispersion, so it binds large fragments too weakly, to the slab and to each other. A star marks what is adsorbed. Energies are electronic, with no zero-point energy unless they say so. PET-MAD ran with D3 dispersion. The slab is Mo48Si24, with its lowest 32 atoms held, in a cell of 1.35 nm² by 22.5 Å, with a dipole correction. Its k-mesh is 2×2 shifted for structures and 3×3 shifted for energies, which are extrapolated from a Gaussian smearing of 0.2 eV. Each energy had a search for lower electronic states. rev-vdW-DF2's also tested for a magnet, and the other methods have spin only where it found one. In a bond or a structure the slab's atoms are marked (s) and the layer's (l), and z is from the slab's highest atom under the layer alone. Atoms count as bonded within 1.22 times the sum of their covalent radii plus 0.1 Å, and hollows of different stacking aren't told apart. Wavenumbers are with the slab held still, so by the reduced mass the stretch of a bond to one of its atoms is too low, by up to about half where that atom is much the lighter. The layer is held still too, so the stretch of a heavy atom's bond to one of its light atoms can be several times too low. The layer's copies are spectators, and whatever the equation names is added to them. Every structure has that same count, which stay whole on the slab but are arranged anew, and its energy is taken against the layer alone, as its own search arranged it, which needn't be the lowest way. What is added can squeeze the spectators into the rest of a small cell, which can cost more than on a wide face at this coverage. Only a metal atom that is added, bare or in a complex, may bond to spectators, and not if one of its ligands is their like. Any other bond to one counts as another species, and so as another step. Whether such a layer would form, or last at a process's temperature, isn't tested here.", "the_layer_alone_in_rev-vdW-DF2": {"copies_by_their_bonds": {"O to 2 Mo and 1 Si": 15, "O to 1 Mo and 1 Si": 3, "O to 2 Si": 2, "O to 1 Mo and 2 Si": 1, "O to 4 Mo and 1 Si": 1, "O to 3 Mo and 1 Si": 1}, "copies_under_a_slab_atom": 3, "it_rebuilds_the_face": "It moves atoms of the slab by up to about 1.2 Å."}, "known_errors": ["Against 9 binding energies of H, O and small molecules on Ru, Rh and Ir, derived from measurements, the mean absolute error was 0.33 eV (29% of the mean size) in rev-vdW-DF2, 0.49 (43%) in r²SCAN+rVV10, 0.33 (29%) in optB88-vdW and 0.29 (25%) in RPBE. In rev-vdW-DF2, all of them were too strong. RPBE's error is mostly that of NH₃ and two alkanes, which it binds too weakly or not at all. In rev-vdW-DF2, 7 differences between them of over 0.2 eV (0.61 on average) were 25% off, and 100% had the right sign. So rev-vdW-DF2 missed our pass mark (0.2 eV and 25%, with differences under 50% off and 85% right in sign). Trends between faces are barely tested. No measured case had a halogen, a precursor or a large ligand, or was on Mo or a compound.", "That check is of clean faces. Among spectators only two values were checked, water's binding among O on Ru and CO's barrier to burning among O on Rh (with 0.44 of a layer, against the measured 0.5), and the mean absolute error was 0.18 eV (20% of the mean size) in rev-vdW-DF2, 0.33 (37%) in r²SCAN+rVV10, 0.18 (21%) in optB88-vdW and 0.27 (30%) in RPBE. These are too few for a pass.", "A lower arrangement may exist. A fragment that is no step's reactant has seldom had such a start.", "Of 161 random states and tops on covered faces, a search twice as long from another seed found one lower by over 0.1 eV for 29 (18%), by 1.12 eV at most, and only a higher one for 25. It found one for 1 of the 2 that had none.", "In 14 random cases with no spin in the narrower cells, VASP's r²SCAN+rVV10 gave the saddles' heights over their two ends within 0.008 eV of this program's on average (1.0% of their mean size), and 0.04 eV at worst."], "search": "The learned potential PET-MAD relaxed 120 starts, and then 64 changes to the lowest. Some were set aside, as two spectators came within bonding distance (35 starts); one of the slab's atoms left its site (19 starts); it bonded to a spectator (6 starts). Another learned potential relaxed the lowest again. DFT relaxed 6 of the proposed structures.", "reaction": "H2O(g) → O* + H2(g)", "its_energy_eV": {"covered": {"r²SCAN+rVV10": -0.75, "optB88-vdW": -0.65, "RPBE": 0.13, "signs": "differ, but only by RPBE's"}, "clean": {"rev-vdW-DF2": -0.66, "r²SCAN+rVV10": -0.6, "optB88-vdW": -0.76, "RPBE": -0.25}}, "rise_from_the_clean_face_eV": {"r²SCAN+rVV10": -0.14, "optB88-vdW": 0.12, "RPBE": 0.39, "signs": "differ"}, "in_rev-vdW-DF2": {"bonded": "O to 2 Mo and 1 Si", "bonded_on_the_clean_face": "O to 2 Mo and 1 Si", "bonds_to_the_slab_Å": {"O1–Si(s)": [1.65], "O1–Mo(s)": [2.02, 2.12]}, "bader_charge_e": -1.3, "work_function_eV": {"the_layer_alone": 5.92, "with_it": 5.94}, "wavenumbers_cm-1": "409 436 791", "to_the_nearest_spectators_Å": ["O1–O(l) 2.33", "O1–O(l) 2.52", "O1–O(l) 2.54"], "structure_Å": "O1 0.00 0.00 -0.12; Mo(s) -1.34 -1.08 -1.17; Mo(s) 1.26 -1.05 -1.46; Si(s) 0.65 1.50 -0.29; O(l) -0.22 -2.30 0.19; O(l) 1.79 1.46 0.90; O(l) -0.68 2.40 -0.61"}, "notes_on_the_results": {"doubts": ["O*, with the layer, moves an atom of the slab by about 1.73 Å, so it doesn't simply lie on the face as that was cut.", "In rev-vdW-DF2 1 of 6 starts of O* didn't stay as they were. The lowest of those moved an atom of the surface by 2.0 Å, 0.15 eV above the given state."]}, "run_times": ["a search for a fragment's layers with the learned potential PET-MAD (104 atoms): 3,660 s on 16 vCPUs (AMD EPYC).", "anneals by molecular dynamics, and relaxations with a learned potential, and not DFT, 2 runs (95 to 96 atoms): 106 to 125 s each on one shared H100.", "relaxations with a learned potential, and not DFT, 3 runs (95 to 96 atoms): 1 to 4 s each on one shared H100.", "rev-vdW-DF2 relaxation of a slab in our DFT code, 14 runs (95 to 96 atoms): 61 to 312 s each on 16 vCPUs (AMD EPYC, Intel Xeon).", "rev-vdW-DF2 single point on a slab in our DFT code, with a search for lower electronic states, 6 runs (95 to 96 atoms): 28 to 526 s each on 16 vCPUs (AMD EPYC, Intel Xeon).", "a search for a fragment's poses with the learned potential PET-MAD (73 atoms): 76 s on 16 vCPUs (AMD EPYC).", "a search for a fragment's poses among spectators with the learned potential PET-MAD (96 atoms): 1,026 s on 16 vCPUs (AMD EPYC).", "r²SCAN+rVV10 single point on a slab in our DFT code, with a search for lower electronic states, 3 runs (95 to 96 atoms): 186 to 448 s each on 16 vCPUs (AMD EPYC, Intel Xeon).", "optB88-vdW single point on a slab in our DFT code, with a search for lower electronic states, 3 runs (95 to 96 atoms): 51 to 126 s each on 16 vCPUs (AMD EPYC, Intel Xeon).", "RPBE single point on a slab in our DFT code, with a search for lower electronic states, 3 runs (95 to 96 atoms): 41 to 73 s each on 16 vCPUs (AMD EPYC, Intel Xeon).", "rev-vdW-DF2 force constants of an adsorbate by finite differences in our DFT code (96 atoms): 171 s on 16 vCPUs (Intel Xeon)."]}